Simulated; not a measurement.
{"formula": "CaCu3Ga2", "space_group": "P6/mmm", "property": "relaxed structure and formation energy", "method": {"name": "r²SCAN", "program": "dft", "known_error": "On alloys and other crystals with few anions or none in our tests, it missed measured formation enthalpies by 0.05 eV per atom and volumes by 1.5% on average. Its competing phases and elements may have used one too. Put on one zero, their energies agreed within 0.13 meV per atom in nine of ten, but about one magnetic run in fifty ended in another state."}, "notes": ["A learned potential took the relaxation's first steps, and DFT finished it. No distortion of lower symmetry was looked for, except any that an order of spins or orbitals brings, so the crystal may be unstable against one.", "The hull is built from a list of measured and predicted phases of these elements, in the same method. Most of those were relaxed by a learned potential and then loosely by DFT, which in a few left the potential's cell as it was.", "In our tests the cohesive energies of 22 transition metals missed by 0.4 eV per atom on average, and a compound carries its elements' errors in proportion.", "The states at the Fermi level are averaged over about 0.1 eV.", "The formation energy is relative to fcc Ca, fcc Cu and α-Ga.", "Our list of phases has no other structure of this formula, so none was compared."], "structure": {"cell": {"a": 5.261, "c": 3.985}, "sites": [["Ca", "1a", 0, 0, 0], ["Cu", "3g", 0.5, 0, 0.5], ["Ga", "2c", "1/3", "2/3", 0]], "relaxed_in": "r²SCAN", "before_relaxation": {"source": "a calculated one from the Alexandria database", "space_group": "P6/mmm", "cell": {"a": 5.352, "c": 4.009}, "sites": [["Ca", "1a", 0, 0, 0], ["Cu", "3g", 0.5, 0, 0.5], ["Ga", "2c", "1/3", "2/3", 0]]}}, "values": {"formation_energy_eV_per_atom": -0.284, "energy_above_hull_meV_per_atom": 16, "cohesive_energy_eV_per_atom": 3.52, "band_gap_eV": 0.0, "states_at_fermi_level_per_eV_per_atom": 0.36, "unenhanced_sommerfeld_coefficient_mJ_per_K2_per_mol_of_atoms": 0.85, "density_g_per_cm3": 6.44, "volume_Å3_per_atom": 15.92, "magnetic_order": "none", "dimensions_of_bonding": 3, "is_polar": false, "nearest_neighbours_Å": {"Cu–Ga": 2.51, "Ca–Ga": 3.04}, "neighbours": {"Ca": "6 Ga at 3.04 Å and 12 Cu at 3.30 Å", "Cu": "4 Ga at 2.51 Å, 4 Cu at 2.63 Å and 4 Ca at 3.30 Å [icosahedron]", "Ga": "6 Cu at 2.51 Å, 3 Ca at 3.04 Å and 3 Ga at 3.04 Å"}, "shortest_distances_of_other_pairs_Å": {"Ca–Ca": 3.98}, "lowest_mixture_of_other_formulas": [{"formula": "CaGa2", "space_group": "P6_3/mmc", "share_of_atoms": 0.5, "formation_energy_eV_per_atom": -0.601, "structure_is_from": "the Materials Project"}, {"formula": "Cu", "share_of_atoms": 0.5}], "energy_above_that_mixture_meV_per_atom": 16}, "notes_on_the_results": {"notes": ["The relaxed crystal is itself among the listed phases, one from Alexandria.", "No lower state came from starting with parallel spins."]}, "run_times": {"relaxation_and_ground_state": ["The learned potential PET-MAD, first guess at the structure, which DFT may not use (6 atoms): 17 s on 4 vCPUs (AMD EPYC).", "r²SCAN single point, 5 runs (6 atoms): from 6 s (150 k-points, spin-polarised) to 9 s (1,300 k-points) on 4 vCPUs (AMD EPYC), summing to 37 s.", "r²SCAN relaxation (6 atoms, 490 k-points, 5 steps): 11 s on 4 vCPUs (AMD EPYC).", "r²SCAN single point with band energies (6 atoms, 640 k-points, bands at 213 k-points): 17 s on 4 vCPUs (AMD EPYC).", "Together these used 5.5 vCPU-minutes."]}}